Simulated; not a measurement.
{"formula": "BaAl2Te4", "space_group": "P4/nbm", "property": "large polarons", "method": {"name": "r²SCAN+rVV10, by Fröhlich's model and Feynman's solution of it, from the band masses, the Born charges and the vibrations at Γ, with the response to a field in r²SCAN", "program": "dft", "known_error": "In our tests on six simple semiconductors and halides, the electrons' coupling lay within 20% of the value that follows from measurements in five (listed by Devreese, arXiv:cond-mat/0004497) and was half of it in CuCl (whose measured phonon we took from memory), and holes, edges of d or f bands and compounds of Pb, Bi or Po weren't tested."}, "notes": ["Spin–orbit coupling is left out. Where the edge is made of the p, d or f levels of Te, it can change a mass severalfold, and the other values change with the mass.", "Masses are in electron masses, at the polar phonons' energy from each band edge, and α is the Fröhlich coupling. The model leaves out short-range forces, which can trap a carrier whatever its α.", "Here k is in the reciprocal vectors of the cell that is given.", "The remaining notes are on the crystal's structure and ground state.", "The gap in r²SCAN+rVV10 is typically 20 to 30% too narrow, by our tests.", "With spin–orbit coupling a gap in r²SCAN+rVV10 is usually too narrow, so it needn't be nearer the real one than the gap without."], "caution": "Some of these results are doubtful; see the notes after them.", "values": {"electron_frohlich_coupling": 0.785, "electron_polaron_binding_meV": 18, "electron_polaron_mass_m_e": 0.36, "hole_frohlich_coupling": null, "hole_polaron_binding_meV": null, "hole_polaron_mass_m_e": null, "mean_longitudinal_polar_phonon_meV": 22}, "structure": {"origin_choice": 2, "cell": {"a": 8.551, "c": 6.709}, "sites": [["Ba", "2a", 0.25, 0.25, 0], ["Al", "2c", 0.75, 0.25, 0], ["Al", "2d", 0.75, 0.25, 0.5], ["Te", "8m", 0.0821, 0.9179, 0.2513]], "relaxed_in": "r²SCAN+rVV10", "starting_structure": "a measured one from the Crystallography Open Database"}, "ground_state": {"method": "r²SCAN+rVV10", "program": "dft", "energy_above_hull_meV_per_atom": 0, "magnetic_order": "none"}, "notes_on_the_results": {"notes": ["ε∞ is 6.18 and ε₀ is 9.27, and 1/ε∞ − 1/ε₀, as a mean over directions, is 0.0540. The longitudinal polar modes that screen most lie between 9 and 41 meV. One mean stands for them only roughly.", "Electrons, at Γ: the conductivity mass is 0.31, and α uses ⟨√m⟩² = 0.32. Summed over the polar modes, α is 0.78, and with a mean phonon of 22 meV the length √(ħ/2mω) is 23.3 Å. The polaron is bound by 17.7 meV, and its mass is 0.36.", "Holes, at Γ: the conductivity mass is 0.51, and α uses ⟨√m⟩² = 0.56. Summed over the polar modes, α is 1.07, and with a mean phonon of 22 meV the length √(ħ/2mω) is 17.7 Å. The polaron is bound by 23.5 meV, and its mass is 0.66. With the band's anisotropy, the coupling is taken to add to the polaron's mass as α = 1.40 would in a round band. By direction and band, the masses run from about 0.15 to 1.1 or more, so one mass stands for them only roughly. None of these numbers for the holes counts as a value, since in r²SCAN+rVV10 another valley at a point near k = (0.25, 0.25, 0), or a flat stretch of the band, lies within 0.05 eV of their edge, and the model leaves that out."]}, "run_times": {"this_property": ["r²SCAN+rVV10 finite-difference Γ-point phonons with their ground state (14 atoms, 36 k-points): 67 s on 16 vCPUs (AMD EPYC).", "r²SCAN DFPT permittivity and Born charges with their ground state (14 atoms, 36 k-points, 36-point k-mesh for the density and further k-points of its own for the field's response): 49 s on 16 vCPUs (AMD EPYC).", "r²SCAN+rVV10 single point with band energies (14 atoms, 24 k-points, bands at 49 k-points): 11 s on 16 vCPUs (AMD EPYC).", "r²SCAN+rVV10 single point with band energies, 2 runs (14 atoms, 24 k-points, bands at 8 k-points): 10 to 12 s each on 4 vCPUs (AMD EPYC).", "Together these used 35 vCPU-minutes."]}}